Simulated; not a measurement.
{"formula": "InTiSbO6", "space_group": "P-31c", "property": "Mössbauer parameters", "of": {"nucleus": "121Sb"}, "method": {"name": "r²SCAN", "program": "dft", "known_error": "In our tests its isomer shifts missed 16 measured ones by 0.5 mm/s on average, and its quadrupole couplings missed 83 measured ones of various elements, three of them Sb's, by 10% in the median."}, "notes": ["The parameters are for atoms at rest. Velocities are for the γ ray of 37.13 keV. The coupling is eQVzz, for the ground level's tabulated quadrupole moment Q of −543 mb (Stone, IAEA, INDC(NDS)-0833, 2021).", "The isomer shift is against InSb, from the density at the nucleus by a straight line that is fitted to the measured shifts of 16 sites. In our tests that line put InSb itself at +0.47 mm/s, and not at zero. How well it ranks similar crystals hasn't been tested.", "Spin–orbit coupling is left out, which can move the gradients at and beside In and Sb. In our tests it moved some heavy elements' by next to nothing, and Bi's in Bi₂Se₃ by over half.", "The remaining notes are on the crystal's structure and ground state.", "In a wide-gap oxide of Ti, V, Nb, Ta, Mo or W, the gap in r²SCAN is typically 0 to 15% below the measured edge of absorption, by our tests."], "structure": {"cell": {"a": 5.147, "c": 9.165}, "sites": [["In", "2b", 0, 0, 0], ["Ti", "2c", "1/3", "2/3", 0.25], ["Sb", "2d", "2/3", "1/3", 0.25], ["O", "12i", 0.0027, 0.3555, 0.1345]], "relaxed_in": "r²SCAN", "starting_structure": "a calculated one from the Alexandria database"}, "values": {"sites": {"Sb": {"isomer_shift_mm_per_s": 8.24, "quadrupole_coupling_mm_per_s": -1.52, "Vzz_1e21_V_per_m2": 3.48, "asymmetry": 0, "Vzz_axis": "along c"}}}, "ground_state": {"method": "r²SCAN", "program": "dft", "energy_above_hull_meV_per_atom": 48, "magnetic_order": "none"}, "notes_on_the_results": {"notes": ["By Löwdin's projections, Sb's valence shell holds 0.97 s and 1.75 p electrons, of which the p orbital along the axis of Vzz holds 0.58 electrons, and the two across it 0.59 each on average. These counts move charge from anions to cations, so they compare only between sites with like neighbours, and to about 0.03 electron. In our tests an imbalance of under 0.2 electron followed the gradient poorly. In a few test crystals an s electron was worth about −19 mm/s of shift, and a p electron +1."]}, "run_times": {"this_property": ["r²SCAN single point with electric field gradients (18 atoms, 196 k-points): 14 s on 4 vCPUs (AMD EPYC).", "r²SCAN single point (18 atoms, 196 k-points): 19 s on 4 vCPUs (AMD EPYC).", "Together these used 2.2 vCPU-minutes."]}}